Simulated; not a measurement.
{"formula": "Mg2SeBr2", "space_group": "P-3m1", "property": "effective masses", "method": {"name": "r²SCAN+rVV10 without spin–orbit coupling or phonons, as the bare bands' conductivity masses, averaged over each edge's carriers at 300 K", "program": "The DFT code and BoltzTraP2 26.3.1", "known_error": "In our tests against HSE06 with spin–orbit coupling, r²SCAN's mean masses were 8% off for the electrons of 12 semiconductors and 13% off for the holes of nine, which were mostly too light."}, "notes": ["A carrier's mass is the harmonic mean over directions.", "The distance to the next band is the least at one k-point, among the states within 0.1 eV of the edge.", "Spin–orbit coupling splits a degenerate valence top, and can make the holes' density-of-states mass lighter.", "Values are capped at 50 mₑ. A heavier mass is only rough, and the interpolation's noise can make it far too light.", "The remaining notes are on the crystal's structure and ground state.", "The gap in r²SCAN+rVV10 is typically 20 to 30% too narrow, by our tests."], "structure": {"cell": {"a": 3.842, "c": 9.415}, "sites": [["Mg", "2d", "1/3", "2/3", 0.1681], ["Se", "1a", 0, 0, 0], ["Br", "2d", "1/3", "2/3", 0.6736]], "relaxed_in": "r²SCAN+rVV10", "starting_structure": "a calculated one from the Alexandria database"}, "values": {"electron_mass_mₑ": 0.43, "electron_masses_by_direction_mₑ": {"in the ab plane": 0.35, "along c": 0.87}, "electron_density_of_states_mass_mₑ": 1.0, "effective_density_of_conduction_states_at_300_K_per_cm3": 2.5e+19, "conduction_bottom_at": "M", "distance_to_the_next_conduction_band_eV": 1.71, "hole_mass_mₑ": 1.2, "hole_masses_by_direction_mₑ": {"in the ab plane": 0.83, "along c": "over 50"}, "hole_density_of_states_mass_mₑ": 3.6, "effective_density_of_valence_states_at_300_K_per_cm3": 1.7e+20, "valence_top_at": "Γ", "distance_to_the_next_valence_band_eV": 0.0}, "ground_state": {"method": "r²SCAN+rVV10", "program": "dft", "energy_above_hull_meV_per_atom": 2, "magnetic_order": "none"}, "notes_on_the_results": {"notes": ["Holes, whose edge lies at Γ: 0.83 mₑ in the ab plane and 620 along c, with a harmonic mean of 1.24. Their density-of-states mass, with all bands and valleys, is 3.58 mₑ. Two bands meet at the edge, to within 5 meV."]}, "run_times": {"this_property": ["r²SCAN+rVV10 single point with band energies, 3 runs (5 atoms, 72 k-points): from 7 s (bands at 247 k-points) to 12 s (bands at 68 k-points) on 4 vCPUs (Intel Xeon), summing to 30 s.", "r²SCAN+rVV10 single point with band energies, 2 runs (5 atoms, 72 k-points, bands at 320 k-points): 7 to 9 s each on 16 vCPUs (Intel Xeon).", "BoltzTraP2, band interpolation and Boltzmann transport (5 atoms, 3 bands, 483 irreducible k-points): 14 s on 4 vCPUs (AMD EPYC).", "Together these used 7.2 vCPU-minutes."]}}